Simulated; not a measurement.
{"formula": "TiAuIn2", "space_group": "P4/mmm", "property": "magnetic moments under pressure", "method": {"name": "r²SCAN, from cells of slightly less and more volume with the shape and atoms relaxed, at 0 K", "program": "dft", "known_error": "In our tests of r²SCAN on three strongly magnetic metals, the net moment's fall with pressure was within 12% of the measured one in two of them, but three times too small in YFe₂, and in 29 crystals whose d ln m/d ln V was 1 or more, another meta-GGA found no magnetic order in half, and typically differed by a factor of two in the rest."}, "notes": ["The values leave out spin–orbit coupling."], "caution": "The crystal's structure or ground state is in some doubt; see the notes after the results.", "values": {"log_moment_slope_with_log_volume": 6.79, "hydrostatic_bulk_modulus_GPa": 95.6}, "structure": {"cell": {"a": 4.346, "c": 4.083}, "sites": [["Ti", "1a", 0, 0, 0], ["Au", "1c", 0.5, 0.5, 0], ["In", "2e", 0, 0.5, 0.5]], "relaxed_in": "r²SCAN", "starting_structure": "a calculated one from the Alexandria database"}, "ground_state": {"method": "r²SCAN", "program": "dft", "energy_above_hull_meV_per_atom": 57, "magnetic_order": "antiferromagnetic"}, "notes_on_the_results": {"notes": ["With 2% less and more volume (steps of 0.02 in ln V), and the shape and atoms relaxed, in the same magnetic order, the pressure changes by +1.99 and −1.83 GPa, which is a bulk modulus of 95.6 GPa. Each 1% of volume changes a by 0.38% and c by 0.25%.", "The integral of the spin density's size, which is 0.30 μB per atom, changes by −15.85% when squeezed and by +11.31% when stretched, so d ln m/d ln V is 6.79.", "The remaining notes are on the crystal's structure and ground state.", "Only some starts reach its moments, and DFT often gives such a metal moments that the real one lacks, so this one's may not be real."]}, "run_times": {"this_property": ["r²SCAN relaxation in a fixed cell, 7 runs (8 atoms, 588 k-points, spin-polarised, 1 step): 10 to 16 s each on 16 vCPUs, summing to 87 s."]}}